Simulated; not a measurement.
{"formula": "Bi2Ga2Cr2O9", "space_group": "Pbam", "property": "orbital make-up of the electronic states", "method": {"name": "r²SCAN+U (U = 1 eV on Cr), with Löwdin's projections of the states", "program": "our DFT code", "known_error": "In our tests on eleven compounds of Cr to Ni, VASP's U, which acts on other orbitals than our DFT code's, gave the d states 1 to 9 points more of the valence edge, in one made the lowest empty state another band's, and moved the d states' centre up by up to 0.4 eV and the anion's p down by up to 0.6 in the five where those were compared, while another choice of orbitals often changes a share by 10 to 60% of itself."}, "notes": ["Our DFT code projects the states on free atoms' orbitals, made orthogonal by Löwdin's method, and our own script averages over energy, so counts and shares are approximate.", "A shell's centre is the mean energy of the middle 80% of its filled states, over all its element's atoms, and its marks are the means around their 10% and 90% points. Its count includes its share of the bonds, so a formally empty shell has one too.", "What a shell has below the lowest energy that is counted, as in the 2s bands of N, O and F, is left out, so its count can be short.", "Energies are from the valence-band top, and states are counted down to −12 eV, or −17 for Bi 6s and Ga 4s. A shell may have gaps between its marks, so its centre is a mean and needn't be a level. Weight in a distant band can pull a mark far out, and the centre too.", "The U lowers the filled states of the shell that it acts on and raises the empty ones, so these figures depend on its size.", "The shares of the highest filled and the lowest empty state are means over any states that are degenerate with them. Those within 0.3 eV can differ, since a flatter band nearby can outweigh that state.", "The rest of the states lies in shells that aren't named, such as most elements' outer s, or in no orbital, as between the atoms. Most metals' empty p shells aren't projected on, so their neighbours' counts and shares take in part of that weight.", "These states are calculated without spin–orbit coupling, which would split Bi 6p.", "The remaining notes are on the crystal's structure and ground state.", "In our tests on oxides, the gap in r²SCAN with a U missed measured ones by 0.5 eV on average, and was about as often too wide as too narrow.", "With spin–orbit coupling a gap in r²SCAN+U is usually too narrow, so it needn't be nearer the real one than the gap without.", "r²SCAN+U can choose the wrong magnetic order, or give one to a crystal that really has none."], "caution": "The crystal's structure or ground state is in some doubt; see the notes after the results.", "structure": {"cell": {"a": 7.99, "b": 8.295, "c": 5.909}, "sites": [["Bi", "4g", 0.1746, 0.3301, 0], ["Ga", "4h", 0.1485, 0.6637, 0.5], ["Cr", "4e", 0, 0, 0.2574], ["O", "2d", 0, 0.5, 0.5], ["O", "4g", 0.1468, 0.0708, 0], ["O", "4h", 0.1339, 0.0935, 0.5], ["O", "8i", 0.1302, 0.7935, 0.2435]], "relaxed_in": "r²SCAN+U (U = 1 eV on Cr)", "starting_structure": "a guess, made by putting other elements into another crystal's structure, and relaxing or resizing it with learned potentials"}, "values": {"filled_shells": {"Bi 6s": {"electrons_per_atom": 1.7, "centre_eV": -9.07, "lower_mark_eV": -10.8, "upper_mark_eV": -2.4}, "Bi 6p": {"electrons_per_atom": 1.4, "centre_eV": -4.3, "lower_mark_eV": -6.1, "upper_mark_eV": -1.7}, "Ga 4s": {"electrons_per_atom": 0.5, "centre_eV": -6.71, "lower_mark_eV": -7.9, "upper_mark_eV": -4.3}, "Ga 4p": {"electrons_per_atom": 0.8, "centre_eV": -4.47, "lower_mark_eV": -6.1, "upper_mark_eV": -2.2}, "Cr 3d": {"electrons_per_atom": 4.1, "centre_eV": -2.27, "lower_mark_eV": -5.4, "upper_mark_eV": -0.4}, "O 2p": {"electrons_per_atom": 5.0, "centre_eV": -3.51, "lower_mark_eV": -6.0, "upper_mark_eV": -1.6}}, "shares_within_0.3_eV_of_the_valence_band_top_percent": {"Cr 3d": 52, "O 2p": 38, "Bi 6p": 4, "Bi 6s": 2, "Ga 4p": 1, "the rest": 3}, "shares_within_0.3_eV_of_the_conduction_band_bottom_percent": {"Bi 6p": 54, "O 2p": 11, "Cr 3d": 10, "Ga 4s": 5, "Ga 4p": 3, "the rest": 16}, "shares_of_the_highest_filled_state_percent": {"Cr 3d": 48, "O 2p": 42, "Bi 6p": 4, "Bi 6s": 2, "the rest": 3}, "shares_of_the_lowest_empty_state_percent": {"Bi 6p": 57, "O 2p": 9, "Cr 3d": 8, "Ga 4s": 5, "Ga 4p": 3, "the rest": 18}}, "ground_state": {"method": "r²SCAN+U", "program": "our DFT code", "energy_above_hull_meV_per_atom": 0, "magnetic_order": "antiferromagnetic"}, "notes_on_the_results": {"notes": ["The remaining notes are on the crystal's structure and ground state.", "In rougher runs, whose k-points may differ, another magnetic order lies only 2.1 meV per Cr above the one that is given, and has a gap in r²SCAN+U that is about 0.4 eV wider.", "The ground state's band edges weren't searched for again with spin–orbit coupling, so its gap with that may be too wide."]}, "run_times": {"this_property": ["Our DFT code, r²SCAN+U single point with density of states (60 atoms, 36 k-points, 245-point k-mesh for the density of states, spin-polarised): 4.0 min on 16 vCPUs (AMD EPYC)."]}}